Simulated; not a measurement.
{"formula": "Fe3Pd6Au", "space_group": "P2_1/m", "property": "electric field gradients and quadrupole couplings", "method": {"name": "r²SCAN", "program": "our DFT code", "known_error": "These runs use our DFT code's usual PAW data, as the ground state did."}, "notes": ["The gradients are for atoms at rest. Vzz is the tensor's principal value of largest size. A coupling is the size of eQVzz/h, for the isotope's tabulated quadrupole moment Q (Stone, IAEA, INDC(NDS)-0833, 2021). A site's number counts its element's sites in the structure's order.", "Spin–orbit coupling is left out, which can move the gradients at and beside Au. In our tests it moved some heavy elements' by next to nothing, and Bi's in Bi₂Se₃ by over half.", "The gradients are those of the magnetic state, whose order, uneven filling of the orbitals or slight distortion can give a site a gradient or an asymmetry that the structure's symmetry forbids. Where it makes a site's atoms differ, the largest is given. An NQR line leaves out the hyperfine field of that order, which would split it.", "The remaining notes are on the crystal's structure and ground state.", "r²SCAN puts the magnetic metals Cr, Fe and Co too low in energy beside many of their compounds, so one that has been made can seem unstable, most of all where that element is among its competing phases.", "r²SCAN can give a metal moments that are too large, or that the real one lacks, and can choose the wrong order."], "caution": "Some of these results are doubtful; see the notes after them.", "structure": {"cell": {"a": 7.316, "b": 4.459, "c": 9.837, "beta": 113.93}, "sites": [["Fe", "2e", 0.0747, 0.25, 0.2147], ["Fe", "2e", 0.2867, 0.25, 0.0165], ["Fe", "2e", 0.6676, 0.25, 0.6156], ["Pd", "2e", 0.0647, 0.25, 0.7279], ["Pd", "2e", 0.2887, 0.25, 0.5109], ["Pd", "2e", 0.4546, 0.25, 0.3078], ["Pd", "2e", 0.4785, 0.25, 0.8205], ["Pd", "2e", 0.6868, 0.25, 0.1159], ["Pd", "2e", 0.8874, 0.25, 0.9237], ["Au", "2e", 0.8734, 0.25, 0.4181]], "relaxed_in": "r²SCAN", "starting_structure": "a calculated one from the Alexandria database"}, "values": {"sites": {"Fe1": {"Vzz_1e21_V_per_m2": 1.33, "asymmetry": 0.91}, "Fe2": {"Vzz_1e21_V_per_m2": 2.25, "asymmetry": 0.5}, "Fe3": {"Vzz_1e21_V_per_m2": 3.05, "asymmetry": 0.75}, "Pd1": {"Vzz_1e21_V_per_m2": -2.01, "asymmetry": 0.18, "isotope": "105Pd", "quadrupole_coupling_size_MHz": 32.1, "highest_NQR_line_MHz": 9.58}, "Pd2": {"Vzz_1e21_V_per_m2": -2.47, "asymmetry": 0.64, "isotope": "105Pd", "quadrupole_coupling_size_MHz": 39.4, "highest_NQR_line_MHz": 11.0}, "Pd3": {"Vzz_1e21_V_per_m2": 3.5, "asymmetry": 0.27, "isotope": "105Pd", "quadrupole_coupling_size_MHz": 55.8, "highest_NQR_line_MHz": 16.5}, "Pd4": {"Vzz_1e21_V_per_m2": -1.78, "asymmetry": 0.96, "isotope": "105Pd", "quadrupole_coupling_size_MHz": 28.4, "highest_NQR_line_MHz": 7.57}, "Pd5": {"Vzz_1e21_V_per_m2": 3.83, "asymmetry": 0.95, "isotope": "105Pd", "quadrupole_coupling_size_MHz": 61.1, "highest_NQR_line_MHz": 16.3}, "Pd6": {"Vzz_1e21_V_per_m2": -2.89, "asymmetry": 0.03, "isotope": "105Pd", "quadrupole_coupling_size_MHz": 46.2, "highest_NQR_line_MHz": 13.9}, "Au": {"Vzz_1e21_V_per_m2": 5.21, "asymmetry": 0.03, "Vzz_axis": "at 73° to its shortest bond (to Pd)", "isotope": "197Au", "quadrupole_coupling_size_MHz": 69.0, "highest_NQR_line_MHz": 34.5}}}, "ground_state": {"method": "r²SCAN", "program": "our DFT code", "energy_above_hull_meV_per_atom": 40, "magnetic_order": "ferromagnetic"}, "notes_on_the_results": {"notes": ["At Au, a coarser mesh of k-points changes the gradient by 8%.", "By Löwdin's projections in our DFT code, Au's d orbitals hold 9.74 electrons, and dxy + dx²−y² − (dxz + dyz)/2 − dz² is +0.02, with z along the axis of Vzz. These counts move charge from anions to cations, so they compare only between sites with like neighbours, and to about 0.03 electron. A positive imbalance makes Vzz more positive, but uneven p orbitals, which aren't counted, often outweigh it.", "The gradient at Pd1, Pd2, Pd3, Pd4, Pd5 and Pd6 is what is left of large parts that cancel. In our repeats of gradients over 0.3 × 10²¹ V/m² that passed our other checks, our DFT code's and VASP's sizes differed by over a quarter at 3 of 36 sites of Pd.", "The gradient at Au is less sure than the known error says. Those of linear gold(I) were 11 to 38% too small, and those of square-planar gold(III) up to 1.9 mm/s off, most of all where the measured one is near zero.", "At Fe1, Fe2, Fe3, Pd1, Pd2, Pd3, Pd4, Pd5 and Pd6, a coarser mesh of k-points may change the gradient by up to a quarter, or by 0.04 × 10²¹ V/m² where it is small.", "Where the asymmetry is near 1, Vzz's sign and axis say little."]}, "run_times": {"this_property": ["Our DFT code, r²SCAN single point with electric field gradients (20 atoms, 630 k-points, spin-polarised): 7.2 min on 16 vCPUs (Intel Xeon).", "Our DFT code, r²SCAN single point with electric field gradients on a coarser k-mesh as a check (20 atoms, 320 k-points, spin-polarised): 3.8 min on 16 vCPUs (Intel Xeon).", "Our DFT code, r²SCAN single point (20 atoms, 336 k-points, spin-polarised): 4.4 min on 16 vCPUs (Intel Xeon).", "Together these used 4.1 vCPU-hours."]}}